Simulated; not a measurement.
{"material": "amorphous SiO₂/largely crystalline HfO₂ with an oxide layer of 75% Ti and 25% Pr", "family": "dipole layers between amorphous silica and largely crystalline hafnia", "design": {"dopant": "Ti", "codopant": "Pr", "share": 25}, "added_cations_1e14_per_cm2": {"Pr": 1.81, "Ti": 5.44}, "method": "Learned potentials made this structure. NEP89 quenched the two films, and PET-MAD relaxed them, and then, with every mass set to 25 u, melted the middle of the stack at 5000 K, held it at 3200 K for 4.5 ps, cooled it to 1400 K in 9 ps and then to 100 K, and relaxed it. r²SCAN in our DFT code at 500 eV (PAW, Γ point, dipole correction) then relaxed it for up to 12 steps, towards 0.12 eV/Å. Atoms tagged 0 stayed where the potentials put them, and those tagged 2 moved as one body. The undoped stacks' and crystalline oxides' values were calculated beforehand in our DFT code, with the same PAW files. A threshold shift is the vacuum step of a blank, which is the same stack with a layer of HfO₂, less this stack's. The learned potential is poor for open 4f shells, so it melted La in place of Pr, and only the DFT relaxation tells the two apart. There Pr is trivalent, with its 4f electrons held in the core, so their levels are left out of the gap.", "check_against_measurements": "This method missed its check: for six elements, differences between mean shifts were 0.32 V off, where 0.25 was allowed and predicting no change gives 0.44. That supports a large change's direction, and not its size. The other quantities are unchecked. No measured shift was compared for Pr. Measured with Ti alone, in other stacks: about +0.25 V for 1 nm of its oxide (Maeng et al., Applied Physics Letters 96, 082905, 2010).", "limits": "There is no silicon channel, gate metal or fixed charge, and the layer was put at the interface by hand. The potentials have no explicit long-range electrostatics. PET-MAD's energies favour large dipoles more than r²SCAN's do, so it probably exaggerates differences between layers. The slab's free faces can set its gap. The melt's height is fixed by an assumed volume for each oxide, which the added thickness mostly repeats.", "note": "This is one small glass. Its step scatters from glass to glass by 0.6 to 1.2 V, depending on the layer, so only the mean of many is a prediction. A state's shares are as our DFT code divides it among the atoms, and another division would give other shares.", "caution": "Some of these results are doubtful; see the notes after them.", "zero_of_the_shifts": "The blank only adds HfO₂ to HfO₂, which should shift nothing, yet its vacuum step lies 0.26 ± 0.05 V from that of the stack with no layer, for an unknown cause. So the zero of these shifts is unsure by about that much, and those from the blank were mostly more negative than the measured ones. This layer's mean shift is negative from the blank and positive from the stack with no layer, so the calculation doesn't show which way it moves a threshold.", "threshold_shift_of_all_cells_V": {"mean": -0.144, "standard_error": 0.068, "cells": 127, "mean_from_the_stack_with_no_layer": 0.122}, "r2SCAN": {"vacuum_step_hafnia_less_silica_eV": -0.874, "slab_gap_eV": 3.444, "highest_filled_state_shares": {"O": 0.95, "Si": 0.0, "Hf": 0.02, "Ti": 0.02, "Pr": 0.01}, "lowest_empty_state_shares": {"O": 0.22, "Si": 0.01, "Hf": 0.01, "Ti": 0.76, "Pr": 0.01}, "threshold_shift_V": -0.521, "largest_force_left_eV_per_angstrom": 0.116, "dopants": {"Pr": {"effective_coordination_number": 4.62, "oxygen_bond_angstrom": 2.371, "share_of_its_oxygens_on_Si": 0.2, "share_of_its_oxygens_on_Hf": 0.5}, "Ti": {"effective_coordination_number": 4.08, "oxygen_bond_angstrom": 1.853, "share_of_its_oxygens_on_Si": 0.25, "share_of_its_oxygens_on_Hf": 0.4}}, "Si_O_Si_bridges": 45, "oxygens_on_one_Si": 6, "O_O_bonds": 0}, "structure_from_the_learned_potentials": {"cell_angstrom": [10.5, 10.5, 29.0], "elements": "O O Si O Si O O O O O Si Si O O O O O O O Si O O Si O O O O O Si O O O O Si O Si O Si O O Si O O O Si O O O Si O Si Si Si Si Si O O O O O O O O O Si Si Si Si O Si O Si O O O Hf O O O O O O O Hf Hf O O O O O Hf Hf O O O O O O Hf Hf O O Hf O Hf O O Hf Hf O Hf Hf O O Hf O Hf O O Hf O O O O O O Hf O Hf O O Hf O O O Hf O Hf Hf O O Hf Hf O Ti O Ti O O Pr O O O O Ti Ti O O O O Ti O O Pr O O Ti", "tags": "11101100100001111100010011001010101110101001101101000000001100000111111121221212111222211121221111211111122112211222122221212222112211121122211211111111111111111111111", "positions_angstrom": [[2.171, 3.437, 12.03], [10.193, 4.65, 9.478], [1.23, 0.677, 9.242], [2.556, 7.418, 8.697], [2.231, 1.83, 11.841], [6.193, 2.177, 12.372], [2.048, 0.667, 7.87], [3.734, 3.728, 5.936], [1.288, 9.641, 9.8], [0.396, 8.59, 7.652], [4.088, 7.032, 8.346], [5.14, 9.681, 6.817], [4.251, 5.845, 7.259], [7.542, 6.401, 16.339], [4.769, 1.585, 14.629], [8.012, 4.079, 12.317], [0.212, 7.283, 9.859], [0.717, 5.564, 11.707], [7.866, 5.01, 7.547], [4.957, 4.532, 6.621], [5.914, 10.472, 8.019], [8.274, 10.442, 9.208], [1.022, 4.642, 8.51], [4.654, 8.32, 7.557], [8.415, 1.901, 10.919], [6.363, 9.118, 10.282], [7.579, 8.41, 7.848], [7.849, 2.363, 8.287], [0.628, 10.384, 13.737], [9.134, 9.117, 5.775], [1.036, 1.142, 12.736], [1.551, 3.405, 7.598], [7.071, 4.308, 9.893], [1.189, 8.236, 9.0], [8.552, 1.962, 13.61], [10.156, 5.934, 10.528], [4.843, 7.94, 12.049], [7.139, 3.821, 8.367], [3.414, 5.737, 11.764], [9.204, 5.132, 5.404], [2.132, 4.876, 11.294], [6.347, 9.361, 5.742], [3.873, 10.435, 6.144], [2.2, 4.829, 9.642], [6.113, 8.966, 11.883], [7.524, 7.031, 5.661], [6.09, 5.746, 11.814], [2.068, 1.555, 10.283], [2.306, 0.413, 6.286], [3.663, 1.32, 12.329], [7.704, 5.474, 5.999], [7.001, 9.549, 8.842], [0.225, 5.644, 5.792], [2.143, 3.384, 6.056], [7.676, 8.526, 6.222], [5.615, 3.677, 7.838], [6.231, 4.824, 5.592], [2.024, 1.841, 5.553], [4.85, 6.652, 9.704], [10.295, 1.413, 9.082], [0.423, 7.21, 5.336], [0.58, 5.734, 7.386], [1.295, 9.807, 5.62], [1.266, 4.502, 5.227], [0.193, 8.676, 6.061], [4.756, 6.496, 11.316], [7.443, 5.102, 11.236], [8.702, 1.472, 9.39], [8.632, 6.188, 10.984], [7.791, 2.476, 12.318], [5.676, 10.211, 12.814], [5.101, 1.224, 13.117], [9.288, 6.888, 21.938], [0.452, 6.122, 16.336], [7.538, 9.64, 23.712], [5.791, 8.352, 23.332], [8.962, 3.928, 15.503], [2.293, 4.368, 21.748], [4.015, 0.231, 20.132], [4.042, 1.958, 23.77], [8.011, 1.135, 16.332], [9.41, 0.072, 18.083], [5.754, 2.661, 18.087], [9.294, 3.109, 23.336], [0.54, 0.524, 22.238], [5.796, 4.36, 21.751], [0.544, 1.958, 23.765], [5.766, 0.184, 18.173], [0.572, 0.269, 20.042], [7.514, 2.959, 19.895], [9.289, 8.352, 23.33], [9.293, 9.306, 19.67], [4.036, 9.642, 23.706], [7.54, 7.2, 23.758], [2.523, 2.69, 17.907], [0.418, 1.963, 16.268], [3.964, 5.493, 20.081], [7.516, 8.202, 19.877], [7.54, 5.769, 22.232], [7.48, 1.51, 18.372], [7.595, 0.245, 20.036], [4.083, 9.35, 16.075], [5.806, 9.311, 19.619], [0.654, 3.008, 19.755], [2.27, 9.369, 19.571], [4.037, 7.202, 23.758], [4.04, 4.397, 23.704], [2.351, 4.122, 19.587], [0.596, 1.581, 18.299], [0.536, 9.643, 23.702], [4.038, 5.771, 22.232], [7.518, 6.689, 18.413], [7.611, 5.47, 20.108], [7.544, 1.956, 23.773], [4.041, 0.524, 22.244], [0.542, 4.399, 23.699], [4.111, 6.702, 18.377], [5.794, 9.61, 21.753], [2.291, 6.89, 21.934], [5.794, 3.106, 23.338], [2.293, 1.638, 21.95], [9.215, 7.956, 18.037], [5.79, 6.884, 21.942], [0.565, 8.231, 19.796], [2.288, 9.614, 21.748], [9.292, 4.363, 21.748], [2.293, 3.11, 23.334], [5.793, 1.635, 21.957], [4.116, 1.469, 18.563], [0.403, 9.034, 16.339], [9.291, 1.639, 21.952], [7.542, 0.521, 22.245], [0.556, 5.52, 20.006], [9.91, 0.298, 14.752], [4.034, 2.94, 19.964], [2.289, 8.354, 23.327], [2.329, 5.454, 18.009], [5.809, 4.05, 19.676], [0.539, 5.773, 22.226], [7.545, 4.396, 23.706], [9.284, 9.614, 21.752], [9.284, 4.061, 19.636], [0.475, 6.755, 18.332], [0.541, 7.203, 23.754], [9.176, 2.099, 15.356], [4.029, 8.244, 19.756], [8.926, 8.196, 13.658], [1.976, 10.283, 14.638], [8.161, 8.818, 15.239], [2.672, 2.16, 15.379], [9.26, 2.593, 18.22], [9.215, 6.534, 14.146], [2.363, 0.216, 18.032], [5.848, 7.961, 17.937], [2.366, 8.906, 15.963], [9.149, 5.656, 15.828], [7.425, 8.341, 12.609], [5.799, 5.47, 18.313], [4.165, 6.368, 16.358], [2.474, 4.372, 15.026], [2.373, 5.85, 15.92], [2.349, 7.451, 14.936], [10.487, 9.057, 13.053], [5.715, 7.959, 15.517], [2.276, 7.961, 17.86], [9.242, 5.402, 18.088], [9.36, 9.782, 16.317]]}, "structure_after_r2SCAN": {"cell_angstrom": [10.5, 10.5, 29.0], "elements": "O O Si O Si O O O O O Si Si O O O O O O O Si O O Si O O O O O Si O O O O Si O Si O Si O O Si O O O Si O O O Si O Si Si Si Si Si O O O O O O O O O Si Si Si Si O Si O Si O O O Hf O O O O O O O Hf Hf O O O O O Hf Hf O O O O O O Hf Hf O O Hf O Hf O O Hf Hf O Hf Hf O O Hf O Hf O O Hf O O O O O O Hf O Hf O O Hf O O O Hf O Hf Hf O O Hf Hf O Ti O Ti O O Pr O O O O Ti Ti O O O O Ti O O Pr O O Ti", "tags": "11101100100001111100010011001010101110101001101101000000001100000111111121221212111222211121221111211111122112211222122221212222112211121122211211111111111111111111111", "positions_angstrom": [[2.319, 3.46, 11.97], [10.199, 4.632, 9.475], [1.248, 0.676, 9.239], [2.556, 7.418, 8.697], [2.401, 1.862, 11.747], [6.329, 2.203, 12.29], [2.048, 0.667, 7.87], [3.734, 3.728, 5.936], [1.298, 9.644, 9.802], [0.396, 8.59, 7.652], [4.088, 7.032, 8.346], [5.14, 9.681, 6.817], [4.251, 5.845, 7.259], [7.958, 6.308, 16.174], [4.946, 1.597, 14.536], [8.105, 4.102, 12.312], [0.227, 7.271, 9.862], [0.741, 5.53, 11.691], [7.866, 5.01, 7.547], [4.957, 4.532, 6.621], [5.914, 10.472, 8.019], [8.267, 10.457, 9.204], [1.022, 4.642, 8.51], [4.654, 8.32, 7.557], [8.538, 1.951, 10.876], [6.429, 9.066, 10.28], [7.579, 8.41, 7.848], [7.849, 2.363, 8.287], [0.946, 10.339, 13.608], [9.134, 9.117, 5.775], [1.243, 1.152, 12.653], [1.551, 3.405, 7.598], [7.089, 4.302, 9.893], [1.189, 8.236, 9.0], [8.702, 1.913, 13.525], [10.172, 5.916, 10.522], [4.96, 7.937, 12.084], [7.139, 3.821, 8.367], [3.425, 5.816, 11.74], [9.204, 5.132, 5.404], [2.18, 4.906, 11.271], [6.347, 9.361, 5.742], [3.873, 10.435, 6.144], [2.216, 4.852, 9.62], [6.242, 8.941, 11.888], [7.524, 7.031, 5.661], [6.112, 5.714, 11.808], [2.138, 1.587, 10.206], [2.306, 0.413, 6.286], [3.847, 1.352, 12.191], [7.704, 5.474, 5.999], [7.001, 9.549, 8.842], [0.225, 5.644, 5.792], [2.143, 3.384, 6.056], [7.676, 8.526, 6.222], [5.615, 3.677, 7.838], [6.231, 4.824, 5.592], [2.024, 1.841, 5.553], [4.875, 6.684, 9.702], [10.318, 1.396, 9.032], [0.423, 7.21, 5.336], [0.58, 5.734, 7.386], [1.295, 9.807, 5.62], [1.266, 4.502, 5.227], [0.193, 8.676, 6.061], [4.802, 6.518, 11.315], [7.478, 5.093, 11.23], [8.734, 1.477, 9.359], [8.647, 6.197, 10.956], [7.922, 2.495, 12.277], [5.84, 10.232, 12.749], [5.256, 1.236, 13.026], [9.731, 6.741, 21.755], [0.843, 6.135, 16.144], [7.981, 9.494, 23.528], [6.234, 8.205, 23.149], [9.436, 3.892, 15.308], [2.736, 4.222, 21.565], [4.439, 0.115, 19.923], [4.485, 1.811, 23.587], [8.375, 1.095, 16.209], [9.785, -0.014, 17.947], [6.191, 2.561, 17.922], [9.738, 2.963, 23.153], [0.983, 0.378, 22.054], [6.239, 4.213, 21.568], [0.987, 1.812, 23.582], [6.212, 0.085, 18.016], [1.003, 0.137, 19.853], [7.936, 2.847, 19.746], [9.732, 8.206, 23.147], [9.719, 9.175, 19.502], [4.479, 9.496, 23.523], [7.983, 7.054, 23.575], [2.932, 2.586, 17.669], [0.735, 1.838, 16.12], [4.397, 5.361, 19.886], [7.939, 8.074, 19.71], [7.983, 5.622, 22.048], [7.905, 1.412, 18.251], [8.027, 0.11, 19.882], [4.526, 9.311, 15.914], [6.238, 9.194, 19.438], [1.105, 2.882, 19.571], [2.705, 9.25, 19.383], [4.48, 7.056, 23.574], [4.483, 4.251, 23.52], [2.779, 4.01, 19.386], [1.006, 1.458, 18.138], [0.979, 9.497, 23.519], [4.482, 5.625, 22.048], [7.951, 6.577, 18.246], [8.05, 5.344, 19.921], [7.987, 1.809, 23.59], [4.484, 0.378, 22.061], [0.985, 4.252, 23.516], [4.547, 6.588, 18.188], [6.237, 9.464, 21.57], [2.734, 6.744, 21.751], [6.238, 2.96, 23.155], [2.736, 1.492, 21.766], [9.652, 7.845, 17.886], [6.233, 6.738, 21.758], [1.01, 8.104, 19.63], [2.731, 9.468, 21.565], [9.736, 4.217, 21.565], [2.736, 2.963, 23.151], [6.236, 1.488, 21.773], [4.548, 1.352, 18.341], [0.806, 9.064, 16.203], [9.734, 1.492, 21.769], [7.985, 0.375, 22.062], [0.996, 5.387, 19.83], [10.189, 0.237, 14.573], [4.442, 2.808, 19.743], [2.732, 8.208, 23.144], [2.743, 5.365, 17.814], [6.225, 3.933, 19.488], [0.982, 5.627, 22.043], [7.988, 4.25, 23.523], [9.727, 9.467, 21.568], [9.719, 3.958, 19.458], [0.909, 6.647, 18.174], [0.984, 7.056, 23.57], [9.497, 2.044, 15.198], [4.459, 8.12, 19.564], [9.216, 8.196, 13.514], [2.32, 10.296, 14.475], [8.532, 8.747, 15.142], [2.886, 2.265, 15.227], [9.684, 2.491, 18.084], [9.533, 6.54, 13.96], [2.772, 0.094, 17.83], [6.287, 7.86, 17.756], [2.803, 8.96, 15.821], [9.572, 5.622, 15.644], [7.546, 8.319, 12.639], [6.229, 5.366, 18.132], [4.59, 6.291, 16.159], [2.788, 4.469, 14.762], [2.764, 5.906, 15.715], [2.742, 7.507, 14.774], [10.817, 9.006, 12.915], [6.156, 7.845, 15.349], [2.696, 7.871, 17.662], [9.686, 5.299, 17.901], [9.745, 9.748, 16.18]]}, "notes_on_the_results": {"known_limit": "Where our DFT code holds a lanthanide's 4f shell in the core, it uses pslibrary's PAW files with an added f projector. That projector was set by agreement with VASP, so a repeat in VASP isn't wholly independent. "}, "run_times": ["melt and quench of 2 cells with the learned potential PET-MAD, 64 runs (167 atoms): 2,218 to 6,392 s each on 4 vCPUs (AMD EPYC, Intel Xeon).", "r²SCAN relaxation in our DFT code, 128 runs (167 atoms): 130 to 1,013 s each on 16 vCPUs (AMD EPYC, Intel Xeon).", "HSE06 single point in our DFT code, 4 runs (167 atoms): 500 to 757 s each on 16 vCPUs (AMD EPYC)."]}